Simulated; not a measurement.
{"formula": "P2S3", "space_group": "Pmn2_1", "property": "lattice thermal conductivity", "of": {"temperature_K": 300}, "method": {"name": "the phonons' Boltzmann equation with three-phonon, four-phonon and isotope scattering, and wave-like tunnelling between branches, on forces from r²SCAN+rVV10", "program": "The DFT code, phono3py 4.13 and FourPhonon 1.3, with our own scripts for the force constants", "known_error": "In our test of r²SCAN+rVV10 near 300 K on 14 crystals of layers or chains, and none of molecules, it was typically a factor of 1.4 from the measured value, and mostly too high."}, "notes": ["The conductivity is a mean over directions, for the perfect lattice as it is at 0 K, whether or not that survives to this temperature.", "The force constants were fitted to the forces in 142 randomly displaced supercells, with Born charges found by perturbation theory with r²SCAN.", "Across weak bonds the value is the least sure: in three layered crystals, other random supercells moved it by 11 to 24%, and the ratio of the best direction to the worst by up to 37%.", "The strongest bonds set the cubic forces' share, which says little of a loosely held atom.", "The carriers' medians are weighted by the heat that each mode carries, and that of the free path needn't be the product of the other two. These medians follow whichever modes still carry the heat, so more scattering can raise them.", "The carriers' speed along a direction is only its part that way, and the figures that name no direction are of the mean.", "Branches are counted from the lowest at each wavevector.", "The phonons' mesh has 975 wavevectors, and a listed mode's share of the heat is that of all its equivalent wavevectors together. The modes nearest Γ also stand for the longer waves that the mesh misses, so their shares, and those of the lowest frequencies, depend on the mesh.", "Tunnelling between branches is in the conductivity, and is left out of the shares of the heat and of the medians.", "An element's sites are numbered in the order in which the structure lists them.", "Wavevectors q are in the reciprocal axes of the conventional cell.", "The remaining notes are on the crystal's structure and ground state.", "The gap in r²SCAN+rVV10 is typically 20 to 30% too narrow, by our tests."], "caution": "Some of these results are doubtful; see the notes after them.", "values": {"conductivity_W_per_m_K": 4.2, "conductivity_by_axis_W_per_m_K": {"a": 7.5, "b": 0.98, "c": 4.0}, "isotopically_pure_conductivity_W_per_m_K": 4.2, "conductivity_in_100_nm_grains_W_per_m_K": 3.4, "conductivity_by_axis_within_one_100_nm_grain_W_per_m_K": {"a": 6.2, "b": 0.71, "c": 3.1}, "frequency_below_which_heat_is_carried_in_100_nm_grains_cm-1": {"50%": 83, "90%": 212}, "percent_of_heat_by_the_lowest_three_branches_in_100_nm_grains": 39, "lattice_thermal_diffusivity_mm2_per_s": 2.9, "isochoric_heat_capacity_MJ_per_m3_K": 1.42, "heat_carriers": {"median_free_path_nm": 15, "median_speed_km_per_s": 2.5, "median_lifetime_ps": 5.8, "percent_of_heat_capacity_that_carries_half_the_heat": 4.0}, "heat_carriers_along_the_best_direction": {"median_speed_km_per_s": 2.5, "median_lifetime_ps": 5.2, "percent_of_heat_capacity_that_carries_half_the_heat": 2.6}, "heat_carriers_along_the_worst_direction": {"median_speed_km_per_s": 1.7, "median_lifetime_ps": 11, "percent_of_heat_capacity_that_carries_half_the_heat": 0.3}, "frequency_below_which_heat_is_carried_cm-1": {"50%": 71, "90%": 195}, "percent_of_heat_by_frequency_cm-1": {"0 to 50": 36, "50 to 100": 34, "100 to 150": 13, "150 to 200": 7, "200 to 250": 3, "250 to 300": 4, "over 300": 3}, "percent_of_heat_by_branch": {"1": 16, "2": 17, "3": 12, "4": 10, "5": 14, "6": 4, "7 to 30": 27}, "modes_that_carry_the_most_heat": [{"branch": 2, "at": "q = (0, 1/13, 1/15)", "equivalent_wavevectors": 4, "frequency_cm-1": 18, "speed_km_per_s": 3.4, "lifetime_ps": 52, "percent_of_heat": 1.6}, {"branch": 3, "at": "q = (0, 0, 1/15)", "equivalent_wavevectors": 2, "frequency_cm-1": 18, "speed_km_per_s": 3.5, "lifetime_ps": 75, "percent_of_heat": 1.4}, {"branch": 5, "at": "q = (2/5, 1/13, 0)", "equivalent_wavevectors": 4, "frequency_cm-1": 84, "speed_km_per_s": 6.1, "lifetime_ps": 14, "percent_of_heat": 1.1}, {"branch": 2, "at": "q = (0, 0, 1/15)", "equivalent_wavevectors": 2, "frequency_cm-1": 18, "speed_km_per_s": 3.5, "lifetime_ps": 60, "percent_of_heat": 1.1}, {"branch": 5, "at": "q = (2/5, 1/13, 1/15)", "equivalent_wavevectors": 8, "frequency_cm-1": 85, "speed_km_per_s": 5.3, "lifetime_ps": 8.6, "percent_of_heat": 1.0}, {"branch": 2, "at": "q = (1/5, 0, 1/15)", "equivalent_wavevectors": 4, "frequency_cm-1": 22, "speed_km_per_s": 3.1, "lifetime_ps": 32, "percent_of_heat": 0.9}, {"branch": 5, "at": "q = (2/5, 2/13, 0)", "equivalent_wavevectors": 4, "frequency_cm-1": 84, "speed_km_per_s": 6.0, "lifetime_ps": 13, "percent_of_heat": 0.9}, {"branch": 2, "at": "q = (1/5, 1/13, 1/15)", "equivalent_wavevectors": 8, "frequency_cm-1": 23, "speed_km_per_s": 2.8, "lifetime_ps": 21, "percent_of_heat": 0.9}], "heat_capacity_weighted_anharmonic_linewidth_percent_of_frequency": 1.2, "cubic_forces_at_classical_thermal_displacements_percent_of_harmonic": 16, "four_phonon_percent_of_heat_carrying_phonons_scattering": 8, "tunnelling_percent_of_conductivity": 4}, "structure": {"cell": {"a": 10.699, "b": 5.223, "c": 4.431}, "sites": [["P", "4b", 0.1432, 0.111, 0], ["S", "2a", 0, 0.9267, 0.2609], ["S", "4b", 0.2206, 0.7659, 0.8168]], "relaxed_in": "r²SCAN+rVV10", "starting_structure": "a calculated one from the Alexandria database"}, "ground_state": {"method": "r²SCAN+rVV10", "program": "dft", "energy_above_hull_meV_per_atom": 43, "magnetic_order": "none"}, "notes_on_the_results": {"notes": ["The conductivity would be 9% higher without four-phonon scattering, and 4% lower in the relaxation-time approximation.", "Our own correction for the longest sound waves, which phono3py's mesh samples poorly, gives 5% of the conductivity.", "The grains' walls are taken to scatter every phonon. The conductivity in grains includes 0.18 W/(m K) of tunnelling, which was calculated again with the walls' scattering added to the modes' widths. The values by axis within one grain include tunnelling.", "Tunnelling isn't calculated again for the mean values without four-phonon scattering and with one isotope of each element, but is held at 0.18 W/(m K).", "By the fitted force constants, the lowest optical mode at Γ is 61 cm⁻¹, with 76% of its kinetic energy on S (49% on S1 and 27% on S2) and 24% on P; and the lowest mode of the waves that double the cell, at q = (0, 1/2, 0), is 15 cm⁻¹, moving the atoms mostly along a, with 60% of its kinetic energy on S (41% on S2 and 19% on S1) and 40% on P. Under 40 cm⁻¹ the fit can be off by tens of cm⁻¹, and can hide a weak instability. A mode can be low because its atoms are heavy, so these shares needn't show which atom is held most loosely.", "In its harmonic spectrum, by frozen waves, a mode at Γ or on the zone's boundary is too soft, beside the calculation's noise, to be sure of its frequency or that it's real.", "The remaining notes are on the crystal's structure and ground state.", "Another structure of this formula, one from the Materials Project in space group P2_1/c, made of separate P₄S₆ molecules, lies 33 meV per atom below the crystal."]}, "run_times": {"this_property": ["Drawing of randomly displaced supercells: 1 s on 4 vCPUs (AMD EPYC).", "r²SCAN+rVV10 single point, 144 runs: from 5 s (40 atoms, 2×2×2 k-mesh) to 30 s (40 atoms, 12 k-points) on 16 vCPUs, summing to 21 min.", "r²SCAN+rVV10 single point, 2 runs (30 atoms, 8 k-points): 11 to 22 s each on 4 vCPUs.", "r²SCAN DFPT permittivity and Born charges with their ground state (10 atoms, 60 k-points, further k-points of its own for the field's response): 13 s on 16 vCPUs (AMD EPYC).", "phono3py and FourPhonon, phonon Boltzmann transport with three-phonon scattering and randomly sampled four-phonon processes, after a fit of force constants to given forces (10 atoms, 975 three-phonon q-points): 3.4 min on 16 vCPUs (AMD EPYC).", "Together these used 6.7 vCPU-hours."]}}